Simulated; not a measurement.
{"material": "amorphous Si₀.₉Ti₀.₁O₁.₇₁N₀.₁₉ on 4H-SiC", "family": "amorphous insulators on GaN and silicon carbide", "design": {"channel": "4H-SiC", "host": "Si", "guest": "Ti", "share": 0.1, "nitrogen": 0.1}, "what": "one periodic stack of amorphous Si₀.₉Ti₀.₁O₁.₇₁N₀.₁₉ and 4H-SiC(0001), with two interfaces", "formula": "Ti4C120H24N8O76Si154", "method": "Quenched from the melt with the learned potential PET-MAD, and partly relaxed in r²SCAN with the channel's inner planes held. The barriers use this stack's line-up, HSE06 edges for the channel, and dielectric-dependent PBE0 edges for the vibrating glass. The channel is two mirrored halves, whose backs are capped with hydrogen and face each other across a gap.", "check_against_measurements": {"summary": "Barriers for holes were compared with 18 photoemission values from three groups, mostly of simple oxides on GaN. A change of insulator within one group's values was 0.63 eV off, against 1.03 eV for predicting no change, but among the metal oxides alone it was hardly better than predicting no change. Barriers for electrons failed the same check (1.6 eV off, no better than no change), and oxynitrides, the interface's own dipole and the other properties are unchecked.", "properties": {"barrier for holes": {"bar": "missed, with an error in a change of 0.63 eV, where 0.5 was allowed and predicting no change gives 1.03", "least_change_taken_as_resolved": "0.65 eV"}}, "failed": {"barrier for electrons": "an error in a change of 1.63 eV, against a bar of 0.50 and 1.60 for predicting no change"}}, "caveats": ["The hybrid's gaps of these glasses can miss those of real films by about 2 eV either way. Silica's is 9.9 eV against a measured 8.9 (Afanas'ev and Stesmans, 2000), and MgO's barriers on GaN are 2.3 eV for holes and 0.1 for electrons, against a measured 1.2 and 2.8 (Supardan and colleagues, 2019)."], "caution": "Some of these results are doubtful; see the notes after them.", "against_photoemission": "This very pair wasn't compared. In the check's SiO₂ on 4H-SiC, the insulator's conduction edge over the channel's valence edge is 0.13 eV above one group's measured value, and the barrier for holes is 0.88 eV above one group's measured value. Nitrogen moves the valence edge, and this design may miss by another amount.", "quench_ps": 13.8, "barriers_ev": {"electrons": 1.822, "holes": 2.436}, "r2scan_gap_at_one_k_point_ev": 1.23, "largest_force_left_ev_angstrom": 0.093, "structure_from_learned_potential": {"lattice_angstrom": [[9.228, 5.328, 0.0], [-9.228, 5.328, 0.0], [0.0, 0.0, 47.737]], "sites_fractional": [["Si", 0.0067, 0.5066, 0.5725], ["Si", 0.1705, 0.8366, 0.5725], ["Si", 0.9995, 0.0019, 0.5737], ["Si", 0.1664, 0.3331, 0.5745], ["Si", 0.3383, 0.6731, 0.5765], ["Si", 0.3271, 0.168, 0.5754], ["Si", 0.5035, 0.5051, 0.5746], ["Si", 0.6674, 0.8369, 0.5742], ["Si", 0.5002, 0.0019, 0.5727], ["Si", 0.6616, 0.3299, 0.5727], ["Si", 0.8368, 0.6634, 0.5754], ["Si", 0.8339, 0.1746, 0.5744], ["C", 0.1724, 0.6713, 0.5601], ["C", 0.3345, 0.0061, 0.5606], ["C", 0.1653, 0.1678, 0.56], ["C", 0.3341, 0.5031, 0.5626], ["C", 0.5015, 0.8358, 0.5603], ["C", 0.4964, 0.3341, 0.5619], ["C", 0.6721, 0.6696, 0.5615], ["C", 0.8342, 0.0055, 0.5618], ["C", 0.6662, 0.1668, 0.5601], ["C", 0.8328, 0.4977, 0.5608], ["C", 0.9999, 0.8334, 0.5618], ["C", 0.0025, 0.3368, 0.5611], ["Si", 0.1685, 0.6676, 0.5211], ["Si", 0.3334, 0.0014, 0.5212], ["Si", 0.1667, 0.1669, 0.5211], ["Si", 0.3333, 0.501, 0.5222], ["Si", 0.4998, 0.8332, 0.5213], ["Si", 0.4986, 0.3332, 0.5217], ["Si", 0.6678, 0.6671, 0.5218], ["Si", 0.8332, 0.0012, 0.5217], ["Si", 0.6666, 0.1662, 0.5209], ["Si", 0.833, 0.4998, 0.5212], ["Si", 0.9995, 0.833, 0.5216], ["Si", 0.0006, 0.3337, 0.5213], ["C", 0.1667, 0.5, 0.5083], ["C", 0.3333, 0.8333, 0.5083], ["C", 0.1667, 1.0, 0.5083], ["C", 0.3333, 0.3333, 0.5083], ["C", 0.5, 0.6667, 0.5083], ["C", 0.5, 0.1667, 0.5083], ["C", 0.6667, 0.5, 0.5083], ["C", 0.8333, 0.8333, 0.5083], ["C", 0.6667, 1.0, 0.5083], ["C", 0.8333, 0.3333, 0.5083], ["C", 0.0, 0.6667, 0.5083], ["C", 0.0, 0.1667, 0.5083], ["Si", 0.1667, 0.5, 0.4686], ["Si", 0.3333, 0.8333, 0.4686], ["Si", 0.1667, 1.0, 0.4686], ["Si", 0.3333, 0.3333, 0.4686], ["Si", 0.5, 0.6667, 0.4686], ["Si", 0.5, 0.1667, 0.4686], ["Si", 0.6667, 0.5, 0.4686], ["Si", 0.8333, 0.8333, 0.4686], ["Si", 0.6667, 1.0, 0.4686], ["Si", 0.8333, 0.3333, 0.4686], ["Si", 0.0, 0.6667, 0.4686], ["Si", 0.0, 0.1667, 0.4686], ["C", 0.1667, 0.6667, 0.4554], ["C", 0.3333, 0.0, 0.4554], ["C", 0.1667, 0.1667, 0.4554], ["C", 0.3333, 0.5, 0.4554], ["C", 0.5, 0.8333, 0.4554], ["C", 0.5, 0.3333, 0.4554], ["C", 0.6667, 0.6667, 0.4554], ["C", 0.8333, 0.0, 0.4554], ["C", 0.6667, 0.1667, 0.4554], ["C", 0.8333, 0.5, 0.4554], ["C", 0.0, 0.8333, 0.4554], ["C", 0.0, 0.3333, 0.4554], ["Si", 0.1667, 0.6667, 0.4158], ["Si", 0.3333, 0.0, 0.4158], ["Si", 0.1667, 0.1667, 0.4158], ["Si", 0.3333, 0.5, 0.4158], ["Si", 0.5, 0.8333, 0.4158], ["Si", 0.5, 0.3333, 0.4158], ["Si", 0.6667, 0.6667, 0.4158], ["Si", 0.8333, 0.0, 0.4158], ["Si", 0.6667, 0.1667, 0.4158], ["Si", 0.8333, 0.5, 0.4158], ["Si", 0.0, 0.8333, 0.4158], ["Si", 0.0, 0.3333, 0.4158], ["C", 1.0, 0.5, 0.4028], ["C", 0.1667, 0.8333, 0.4028], ["C", 0.0, 0.0, 0.4028], ["C", 0.1667, 0.3333, 0.4028], ["C", 0.3333, 0.6667, 0.4028], ["C", 0.3333, 0.1667, 0.4028], ["C", 0.5, 0.5, 0.4028], ["C", 0.6667, 0.8333, 0.4028], ["C", 0.5, 1.0, 0.4028], ["C", 0.6667, 0.3333, 0.4028], ["C", 0.8333, 0.6667, 0.4028], ["C", 0.8333, 0.1667, 0.4028], ["Si", 1.0, 0.5, 0.3631], ["Si", 0.1667, 0.8333, 0.3631], ["Si", 0.0, 0.0, 0.3631], ["Si", 0.1667, 0.3333, 0.3631], ["Si", 0.3333, 0.6667, 0.3631], ["Si", 0.3333, 0.1667, 0.3631], ["Si", 0.5, 0.5, 0.3631], ["Si", 0.6667, 0.8333, 0.3631], ["Si", 0.5, 1.0, 0.3631], ["Si", 0.6667, 0.3333, 0.3631], ["Si", 0.8333, 0.6667, 0.3631], ["Si", 0.8333, 0.1667, 0.3631], ["C", 0.1667, 0.6667, 0.3499], ["C", 0.3333, 0.0, 0.3499], ["C", 0.1667, 0.1667, 0.3499], ["C", 0.3333, 0.5, 0.3499], ["C", 0.5, 0.8333, 0.3499], ["C", 0.5, 0.3333, 0.3499], ["C", 0.6667, 0.6667, 0.3499], ["C", 0.8333, 0.0, 0.3499], ["C", 0.6667, 0.1667, 0.3499], ["C", 0.8333, 0.5, 0.3499], ["C", 0.0, 0.8333, 0.3499], ["C", 0.0, 0.3333, 0.3499], ["H", 0.1667, 0.6667, 0.3275], ["H", 0.3333, 0.0, 0.3275], ["H", 0.1667, 0.1667, 0.3275], ["H", 0.3333, 0.5, 0.3275], ["H", 0.5, 0.8333, 0.3275], ["H", 0.5, 0.3333, 0.3275], ["H", 0.6667, 0.6667, 0.3275], ["H", 0.8333, 0.0, 0.3275], ["H", 0.6667, 0.1667, 0.3275], ["H", 0.8333, 0.5, 0.3275], ["H", 0.0, 0.8333, 0.3275], ["H", 0.0, 0.3333, 0.3275], ["Si", 0.0004, 0.497, 0.0026], ["Si", 0.1722, 0.8404, 0.0035], ["Si", 0.0014, 0.9998, 0.0021], ["Si", 0.172, 0.3366, 0.999], ["Si", 0.3373, 0.678, 0.9993], ["Si", 0.329, 0.1705, 0.9996], ["Si", 0.5121, 0.5039, 0.9972], ["Si", 0.6708, 0.8425, 0.999], ["Si", 0.504, 0.0109, 0.0018], ["Si", 0.6659, 0.3385, 0.9984], ["Si", 0.8455, 0.667, 0.9981], ["Si", 0.8375, 0.1701, 0.0009], ["C", 0.1684, 0.6697, 0.0135], ["C", 0.3356, 0.0071, 0.0143], ["C", 0.1658, 0.1692, 0.0138], ["C", 0.3407, 0.508, 0.0103], ["C", 0.5036, 0.8401, 0.0131], ["C", 0.4988, 0.3341, 0.0128], ["C", 0.6763, 0.6739, 0.0104], ["C", 0.8361, 0.0028, 0.0137], ["C", 0.6722, 0.1747, 0.0132], ["C", 0.8338, 0.5004, 0.0134], ["C", 0.0031, 0.8343, 0.0144], ["C", 0.0056, 0.3339, 0.0137], ["Si", 0.1671, 0.6671, 0.0533], ["Si", 0.3339, 0.002, 0.0535], ["Si", 0.1667, 0.1675, 0.053], ["Si", 0.3352, 0.5016, 0.0516], ["Si", 0.5007, 0.834, 0.0527], ["Si", 0.4997, 0.3334, 0.0522], ["Si", 0.6685, 0.6678, 0.0515], ["Si", 0.8335, 0.0002, 0.0531], ["Si", 0.6678, 0.1687, 0.0528], ["Si", 0.8324, 0.5, 0.0527], ["Si", 0.9997, 0.8328, 0.0535], ["Si", 0.001, 0.3328, 0.0531], ["C", 0.1667, 0.5, 0.0658], ["C", 0.3333, 0.8333, 0.0658], ["C", 0.1667, 1.0, 0.0658], ["C", 0.3333, 0.3333, 0.0658], ["C", 0.5, 0.6667, 0.0658], ["C", 0.5, 0.1667, 0.0658], ["C", 0.6667, 0.5, 0.0658], ["C", 0.8333, 0.8333, 0.0658], ["C", 0.6667, 1.0, 0.0658], ["C", 0.8333, 0.3333, 0.0658], ["C", 0.0, 0.6667, 0.0658], ["C", 0.0, 0.1667, 0.0658], ["Si", 0.1667, 0.5, 0.1055], ["Si", 0.3333, 0.8333, 0.1055], ["Si", 0.1667, 1.0, 0.1055], ["Si", 0.3333, 0.3333, 0.1055], ["Si", 0.5, 0.6667, 0.1055], ["Si", 0.5, 0.1667, 0.1055], ["Si", 0.6667, 0.5, 0.1055], ["Si", 0.8333, 0.8333, 0.1055], ["Si", 0.6667, 1.0, 0.1055], ["Si", 0.8333, 0.3333, 0.1055], ["Si", 0.0, 0.6667, 0.1055], ["Si", 0.0, 0.1667, 0.1055], ["C", 0.1667, 0.6667, 0.1187], ["C", 0.3333, 0.0, 0.1187], ["C", 0.1667, 0.1667, 0.1187], ["C", 0.3333, 0.5, 0.1187], ["C", 0.5, 0.8333, 0.1187], ["C", 0.5, 0.3333, 0.1187], ["C", 0.6667, 0.6667, 0.1187], ["C", 0.8333, 0.0, 0.1187], ["C", 0.6667, 0.1667, 0.1187], ["C", 0.8333, 0.5, 0.1187], ["C", 0.0, 0.8333, 0.1187], ["C", 0.0, 0.3333, 0.1187], ["Si", 0.1667, 0.6667, 0.1582], ["Si", 0.3333, 0.0, 0.1582], ["Si", 0.1667, 0.1667, 0.1582], ["Si", 0.3333, 0.5, 0.1582], ["Si", 0.5, 0.8333, 0.1582], ["Si", 0.5, 0.3333, 0.1582], ["Si", 0.6667, 0.6667, 0.1582], ["Si", 0.8333, 0.0, 0.1582], ["Si", 0.6667, 0.1667, 0.1582], ["Si", 0.8333, 0.5, 0.1582], ["Si", 0.0, 0.8333, 0.1582], ["Si", 0.0, 0.3333, 0.1582], ["C", 1.0, 0.5, 0.1713], ["C", 0.1667, 0.8333, 0.1713], ["C", 0.0, 0.0, 0.1713], ["C", 0.1667, 0.3333, 0.1713], ["C", 0.3333, 0.6667, 0.1713], ["C", 0.3333, 0.1667, 0.1713], ["C", 0.5, 0.5, 0.1713], ["C", 0.6667, 0.8333, 0.1713], ["C", 0.5, 1.0, 0.1713], ["C", 0.6667, 0.3333, 0.1713], ["C", 0.8333, 0.6667, 0.1713], ["C", 0.8333, 0.1667, 0.1713], ["Si", 1.0, 0.5, 0.211], ["Si", 0.1667, 0.8333, 0.211], ["Si", 0.0, 0.0, 0.211], ["Si", 0.1667, 0.3333, 0.211], ["Si", 0.3333, 0.6667, 0.211], ["Si", 0.3333, 0.1667, 0.211], ["Si", 0.5, 0.5, 0.211], ["Si", 0.6667, 0.8333, 0.211], ["Si", 0.5, 1.0, 0.211], ["Si", 0.6667, 0.3333, 0.211], ["Si", 0.8333, 0.6667, 0.211], ["Si", 0.8333, 0.1667, 0.211], ["C", 0.1667, 0.6667, 0.2242], ["C", 0.3333, 0.0, 0.2242], ["C", 0.1667, 0.1667, 0.2242], ["C", 0.3333, 0.5, 0.2242], ["C", 0.5, 0.8333, 0.2242], ["C", 0.5, 0.3333, 0.2242], ["C", 0.6667, 0.6667, 0.2242], ["C", 0.8333, 0.0, 0.2242], ["C", 0.6667, 0.1667, 0.2242], ["C", 0.8333, 0.5, 0.2242], ["C", 0.0, 0.8333, 0.2242], ["C", 0.0, 0.3333, 0.2242], ["H", 0.1667, 0.6667, 0.2466], ["H", 0.3333, 0.0, 0.2466], ["H", 0.1667, 0.1667, 0.2466], ["H", 0.3333, 0.5, 0.2466], ["H", 0.5, 0.8333, 0.2466], ["H", 0.5, 0.3333, 0.2466], ["H", 0.6667, 0.6667, 0.2466], ["H", 0.8333, 0.0, 0.2466], ["H", 0.6667, 0.1667, 0.2466], ["H", 0.8333, 0.5, 0.2466], ["H", 0.0, 0.8333, 0.2466], ["H", 0.0, 0.3333, 0.2466], ["O", 0.1591, 0.9125, 0.8679], ["O", 0.0201, 0.5262, 0.6064], ["Si", 0.4919, 0.5821, 0.7945], ["O", 0.6349, 0.0915, 0.7042], ["N", 0.4126, 0.6663, 0.7178], ["Ti", 0.5336, 0.007, 0.6723], ["Si", 0.9971, 0.0364, 0.7979], ["O", 0.8797, 0.4636, 0.92], ["O", 0.1091, 0.1465, 0.6555], ["O", 0.2432, 0.6518, 0.676], ["Si", 0.0219, 0.8511, 0.952], ["N", 0.8549, 0.3858, 0.7065], ["O", 0.5998, 0.2558, 0.8124], ["O", 0.3631, 0.9171, 0.9243], ["Si", 0.8019, 0.2224, 0.6986], ["Si", 0.2498, 0.2587, 0.943], ["Si", 0.6302, 0.124, 0.817], ["Si", 0.5147, 0.4141, 0.7476], ["O", 0.8337, 0.1584, 0.9669], ["O", 0.0116, 0.0157, 0.608], ["N", 0.3559, 0.7022, 0.6124], ["O", 0.0557, 0.8799, 0.9199], ["N", 0.539, 0.5807, 0.7596], ["O", 0.1326, 0.1835, 0.9179], ["O", 0.0332, 0.6783, 0.8011], ["O", 0.0622, 0.0414, 0.8289], ["Si", 0.2651, 0.7909, 0.9455], ["O", 0.9207, 0.9103, 0.6844], ["Si", 0.7969, 0.5031, 0.8959], ["O", 0.9318, 0.6446, 0.7349], ["O", 0.8071, 0.6069, 0.6885], ["O", 0.1428, 0.6006, 0.7323], ["Ti", 0.5494, 0.6724, 0.6312], ["O", 0.6632, 0.4397, 0.734], ["Si", 0.3396, 0.8482, 0.6193], ["O", 0.6617, 0.8331, 0.6079], ["O", 0.6612, 0.4893, 0.9134], ["O", 0.4819, 0.9955, 0.6075], ["O", 0.2102, 0.4158, 0.6989], ["O", 0.7697, 0.3815, 0.8725], ["O", 0.8561, 0.6459, 0.6097], ["Si", 0.5717, 0.7133, 0.735], ["O", 0.3327, 0.7172, 0.9656], ["Ti", 0.2244, 0.0397, 0.8375], ["Si", 0.5549, 0.3823, 0.9388], ["Si", 0.1671, 0.3788, 0.7829], ["O", 0.4574, 0.3066, 0.7748], ["O", 0.5286, 0.8379, 0.6709], ["O", 0.9455, 0.9502, 0.8786], ["O", 0.6455, 0.0551, 0.7876], ["Si", 0.9643, 0.5652, 0.9454], ["O", 0.0217, 0.919, 0.7805], ["O", 0.5427, 0.4988, 0.9644], ["O", 0.8985, 0.154, 0.6877], ["Si", 0.7474, 0.2712, 0.6269], ["O", 0.122, 0.67, 0.9306], ["O", 0.663, 0.3546, 0.9647], ["O", 0.9412, 0.2518, 0.878], ["Si", 0.4031, 0.6705, 0.6818], ["O", 0.8506, 0.0105, 0.9235], ["O", 0.5126, 0.2125, 0.926], ["O", 0.1841, 0.8369, 0.7565], ["O", 0.0779, 0.2044, 0.7883], ["Si", 0.7813, 0.7438, 0.6836], ["Ti", 0.9727, 0.1134, 0.8961], ["Si", 0.7462, 0.0214, 0.9457], ["Si", 0.0113, 0.8455, 0.8864], ["O", 0.683, 0.7348, 0.7104], ["O", 0.6617, 0.1512, 0.6513], ["N", 0.5362, 0.7631, 0.8032], ["O", 0.6464, 0.3056, 0.6067], ["O", 0.2954, 0.1647, 0.61], ["O", 0.5164, 0.522, 0.6086], ["O", 0.8371, 0.4224, 0.644], ["Si", 0.5063, 0.0678, 0.9351], ["O", 0.2999, 0.1678, 0.9655], ["O", 0.0003, 0.9733, 0.9678], ["O", 0.3255, 0.8972, 0.6539], ["O", 0.8244, 0.9667, 0.7974], ["O", 0.6722, 0.874, 0.9652], ["O", 0.7092, 0.723, 0.6534], ["Si", 0.495, 0.3248, 0.8084], ["O", 0.4288, 0.5693, 0.6613], ["O", 0.1805, 0.8606, 0.9672], ["O", 0.8282, 0.2032, 0.6085], ["N", 0.2041, 0.3928, 0.7484], ["Si", 0.1042, 0.7276, 0.731], ["O", 0.5007, 0.9716, 0.8319], ["Si", 0.0075, 0.0849, 0.6835], ["O", 0.3922, 0.3322, 0.7232], ["Si", 0.2375, 0.5291, 0.7253], ["O", 0.1546, 0.3061, 0.6088], ["O", 0.3653, 0.2307, 0.8306], ["O", 0.8986, 0.6709, 0.8844], ["Si", 0.8107, 0.5109, 0.7152], ["O", 0.4938, 0.0301, 0.9686], ["O", 0.3958, 0.3595, 0.9268], ["Si", 0.1461, 0.1602, 0.6221], ["Si", 0.8726, 0.326, 0.8574], ["O", 0.645, 0.8677, 0.7518], ["O", 0.9905, 0.4705, 0.8411], ["O", 0.0418, 0.6922, 0.6516], ["Si", 0.1816, 0.7593, 0.671], ["O", 0.1604, 0.8159, 0.701], ["O", 0.1796, 0.3274, 0.9649], ["O", 0.1929, 0.8406, 0.6067], ["O", 0.9961, 0.4782, 0.969], ["Si", 0.0941, 0.5765, 0.8161], ["Si", 0.9371, 0.5773, 0.6281], ["Si", 0.1151, 0.8387, 0.7868], ["O", 0.6424, 0.0516, 0.9257], ["Si", 0.6675, 0.9149, 0.7843], ["O", 0.0782, 0.4587, 0.7918], ["Si", 0.421, 0.8029, 0.8215], ["Si", 0.2285, 0.3036, 0.7203], ["N", 0.259, 0.6873, 0.8283], ["O", 0.564, 0.5018, 0.8131], ["O", 0.7734, 0.1919, 0.8361], ["O", 0.2448, 0.9496, 0.8077], ["O", 0.3204, 0.468, 0.7997], ["O", 0.1153, 0.1406, 0.7107], ["N", 0.9035, 0.6763, 0.9623]]}, "structure_after_r2scan": {"lattice_angstrom": [[9.228, 5.328, 0.0], [-9.228, 5.328, 0.0], [0.0, 0.0, 47.737]], "sites_fractional": [["Si", 0.0048, 0.5032, 0.5721], ["Si", 0.1682, 0.8327, 0.5723], ["Si", 0.9976, 0.9979, 0.5732], ["Si", 0.1646, 0.3283, 0.5746], ["Si", 0.3352, 0.6669, 0.5758], ["Si", 0.3254, 0.1638, 0.5753], ["Si", 0.5016, 0.5002, 0.5739], ["Si", 0.6652, 0.8319, 0.5747], ["Si", 0.4991, 0.9973, 0.5738], ["Si", 0.6605, 0.3254, 0.5733], ["Si", 0.8353, 0.6605, 0.575], ["Si", 0.8336, 0.1711, 0.574], ["C", 0.1701, 0.6677, 0.5597], ["C", 0.3344, 0.0024, 0.5611], ["C", 0.1641, 0.1643, 0.5598], ["C", 0.3321, 0.4981, 0.5623], ["C", 0.5002, 0.8325, 0.5607], ["C", 0.4959, 0.3299, 0.5619], ["C", 0.6706, 0.6664, 0.5615], ["C", 0.8318, 0.0012, 0.5619], ["C", 0.6644, 0.1625, 0.5605], ["C", 0.8304, 0.4939, 0.5608], ["C", 0.9987, 0.8303, 0.5615], ["C", 0.002, 0.334, 0.561], ["Si", 0.1681, 0.667, 0.5209], ["Si", 0.3338, 0.001, 0.5214], ["Si", 0.1666, 0.1665, 0.5211], ["Si", 0.3327, 0.4999, 0.522], ["Si", 0.4998, 0.8331, 0.5215], ["Si", 0.4987, 0.3323, 0.5217], ["Si", 0.6678, 0.6667, 0.5218], ["Si", 0.8326, 0.0004, 0.5217], ["Si", 0.666, 0.1651, 0.5211], ["Si", 0.8323, 0.4988, 0.5213], ["Si", 0.9994, 0.8325, 0.5215], ["Si", 0.0007, 0.3333, 0.5214], ["C", 0.1667, 0.5, 0.5083], ["C", 0.3333, 0.8333, 0.5083], ["C", 0.1667, 1.0, 0.5083], ["C", 0.3333, 0.3333, 0.5083], ["C", 0.5, 0.6667, 0.5083], ["C", 0.5, 0.1667, 0.5083], ["C", 0.6667, 0.5, 0.5083], ["C", 0.8333, 0.8333, 0.5083], ["C", 0.6667, 1.0, 0.5083], ["C", 0.8333, 0.3333, 0.5083], ["C", 0.0, 0.6667, 0.5083], ["C", 0.0, 0.1667, 0.5083], ["Si", 0.1667, 0.5, 0.4686], ["Si", 0.3333, 0.8333, 0.4686], ["Si", 0.1667, 1.0, 0.4686], ["Si", 0.3333, 0.3333, 0.4686], ["Si", 0.5, 0.6667, 0.4686], ["Si", 0.5, 0.1667, 0.4686], ["Si", 0.6667, 0.5, 0.4686], ["Si", 0.8333, 0.8333, 0.4686], ["Si", 0.6667, 1.0, 0.4686], ["Si", 0.8333, 0.3333, 0.4686], ["Si", 0.0, 0.6667, 0.4686], ["Si", 0.0, 0.1667, 0.4686], ["C", 0.1667, 0.6667, 0.4554], ["C", 0.3333, 0.0, 0.4554], ["C", 0.1667, 0.1667, 0.4554], ["C", 0.3333, 0.5, 0.4554], ["C", 0.5, 0.8333, 0.4554], ["C", 0.5, 0.3333, 0.4554], ["C", 0.6667, 0.6667, 0.4554], ["C", 0.8333, 0.0, 0.4554], ["C", 0.6667, 0.1667, 0.4554], ["C", 0.8333, 0.5, 0.4554], ["C", 0.0, 0.8333, 0.4554], ["C", 0.0, 0.3333, 0.4554], ["Si", 0.1667, 0.6667, 0.4158], ["Si", 0.3333, 0.0, 0.4158], ["Si", 0.1667, 0.1667, 0.4158], ["Si", 0.3333, 0.5, 0.4158], ["Si", 0.5, 0.8333, 0.4158], ["Si", 0.5, 0.3333, 0.4158], ["Si", 0.6667, 0.6667, 0.4158], ["Si", 0.8333, 0.0, 0.4158], ["Si", 0.6667, 0.1667, 0.4158], ["Si", 0.8333, 0.5, 0.4158], ["Si", 0.0, 0.8333, 0.4158], ["Si", 0.0, 0.3333, 0.4158], ["C", 1.0, 0.5, 0.4028], ["C", 0.1667, 0.8333, 0.4028], ["C", 0.0, 0.0, 0.4028], ["C", 0.1667, 0.3333, 0.4028], ["C", 0.3333, 0.6667, 0.4028], ["C", 0.3333, 0.1667, 0.4028], ["C", 0.5, 0.5, 0.4028], ["C", 0.6667, 0.8333, 0.4028], ["C", 0.5, 1.0, 0.4028], ["C", 0.6667, 0.3333, 0.4028], ["C", 0.8333, 0.6667, 0.4028], ["C", 0.8333, 0.1667, 0.4028], ["Si", 1.0, 0.5, 0.3631], ["Si", 0.1667, 0.8333, 0.3631], ["Si", 0.0, 0.0, 0.3631], ["Si", 0.1667, 0.3333, 0.3631], ["Si", 0.3333, 0.6667, 0.3631], ["Si", 0.3333, 0.1667, 0.3631], ["Si", 0.5, 0.5, 0.3631], ["Si", 0.6667, 0.8333, 0.3631], ["Si", 0.5, 1.0, 0.3631], ["Si", 0.6667, 0.3333, 0.3631], ["Si", 0.8333, 0.6667, 0.3631], ["Si", 0.8333, 0.1667, 0.3631], ["C", 0.1667, 0.6667, 0.3499], ["C", 0.3333, 0.0, 0.3499], ["C", 0.1667, 0.1667, 0.3499], ["C", 0.3333, 0.5, 0.3499], ["C", 0.5, 0.8333, 0.3499], ["C", 0.5, 0.3333, 0.3499], ["C", 0.6667, 0.6667, 0.3499], ["C", 0.8333, 0.0, 0.3499], ["C", 0.6667, 0.1667, 0.3499], ["C", 0.8333, 0.5, 0.3499], ["C", 0.0, 0.8333, 0.3499], ["C", 0.0, 0.3333, 0.3499], ["H", 0.1667, 0.6667, 0.3275], ["H", 0.3333, 0.0, 0.3275], ["H", 0.1667, 0.1667, 0.3275], ["H", 0.3333, 0.5, 0.3275], ["H", 0.5, 0.8333, 0.3275], ["H", 0.5, 0.3333, 0.3275], ["H", 0.6667, 0.6667, 0.3275], ["H", 0.8333, 0.0, 0.3275], ["H", 0.6667, 0.1667, 0.3275], ["H", 0.8333, 0.5, 0.3275], ["H", 0.0, 0.8333, 0.3275], ["H", 0.0, 0.3333, 0.3275], ["Si", 0.9971, 0.4933, 0.0024], ["Si", 0.1693, 0.8369, 0.0034], ["Si", 0.9984, 0.9963, 0.0019], ["Si", 0.1686, 0.3328, 0.9991], ["Si", 0.3334, 0.674, 0.9992], ["Si", 0.3265, 0.1669, 1.0], ["Si", 0.5077, 0.4999, 0.9971], ["Si", 0.6665, 0.8379, 0.9994], ["Si", 0.5009, 0.0068, 0.0016], ["Si", 0.6627, 0.3347, 0.9984], ["Si", 0.8413, 0.6627, 0.9983], ["Si", 0.834, 0.1655, 0.0004], ["C", 0.165, 0.6663, 0.0135], ["C", 0.3332, 0.0036, 0.0141], ["C", 0.163, 0.1658, 0.0139], ["C", 0.3375, 0.5048, 0.0102], ["C", 0.4999, 0.8364, 0.0131], ["C", 0.4963, 0.3313, 0.0129], ["C", 0.6722, 0.67, 0.0105], ["C", 0.8333, 0.9992, 0.0136], ["C", 0.6695, 0.1711, 0.013], ["C", 0.8311, 0.4968, 0.0134], ["C", 0.0005, 0.8312, 0.0143], ["C", 0.0022, 0.3302, 0.0134], ["Si", 0.1665, 0.6665, 0.0531], ["Si", 0.3334, 0.0014, 0.0533], ["Si", 0.166, 0.1668, 0.053], ["Si", 0.3346, 0.5011, 0.0515], ["Si", 0.5, 0.8335, 0.0526], ["Si", 0.4991, 0.3327, 0.0522], ["Si", 0.668, 0.6672, 0.0515], ["Si", 0.8332, 0.9998, 0.0529], ["Si", 0.6674, 0.1682, 0.0525], ["Si", 0.8319, 0.4993, 0.0527], ["Si", 0.9994, 0.8323, 0.0534], ["Si", 0.0003, 0.3319, 0.0529], ["C", 0.1667, 0.5, 0.0658], ["C", 0.3333, 0.8333, 0.0658], ["C", 0.1667, 1.0, 0.0658], ["C", 0.3333, 0.3333, 0.0658], ["C", 0.5, 0.6667, 0.0658], ["C", 0.5, 0.1667, 0.0658], ["C", 0.6667, 0.5, 0.0658], ["C", 0.8333, 0.8333, 0.0658], ["C", 0.6667, 1.0, 0.0658], ["C", 0.8333, 0.3333, 0.0658], ["C", 0.0, 0.6667, 0.0658], ["C", 0.0, 0.1667, 0.0658], ["Si", 0.1667, 0.5, 0.1055], ["Si", 0.3333, 0.8333, 0.1055], ["Si", 0.1667, 1.0, 0.1055], ["Si", 0.3333, 0.3333, 0.1055], ["Si", 0.5, 0.6667, 0.1055], ["Si", 0.5, 0.1667, 0.1055], ["Si", 0.6667, 0.5, 0.1055], ["Si", 0.8333, 0.8333, 0.1055], ["Si", 0.6667, 1.0, 0.1055], ["Si", 0.8333, 0.3333, 0.1055], ["Si", 0.0, 0.6667, 0.1055], ["Si", 0.0, 0.1667, 0.1055], ["C", 0.1667, 0.6667, 0.1187], ["C", 0.3333, 0.0, 0.1187], ["C", 0.1667, 0.1667, 0.1187], ["C", 0.3333, 0.5, 0.1187], ["C", 0.5, 0.8333, 0.1187], ["C", 0.5, 0.3333, 0.1187], ["C", 0.6667, 0.6667, 0.1187], ["C", 0.8333, 0.0, 0.1187], ["C", 0.6667, 0.1667, 0.1187], ["C", 0.8333, 0.5, 0.1187], ["C", 0.0, 0.8333, 0.1187], ["C", 0.0, 0.3333, 0.1187], ["Si", 0.1667, 0.6667, 0.1582], ["Si", 0.3333, 0.0, 0.1582], ["Si", 0.1667, 0.1667, 0.1582], ["Si", 0.3333, 0.5, 0.1582], ["Si", 0.5, 0.8333, 0.1582], ["Si", 0.5, 0.3333, 0.1582], ["Si", 0.6667, 0.6667, 0.1582], ["Si", 0.8333, 0.0, 0.1582], ["Si", 0.6667, 0.1667, 0.1582], ["Si", 0.8333, 0.5, 0.1582], ["Si", 0.0, 0.8333, 0.1582], ["Si", 0.0, 0.3333, 0.1582], ["C", 1.0, 0.5, 0.1713], ["C", 0.1667, 0.8333, 0.1713], ["C", 0.0, 0.0, 0.1713], ["C", 0.1667, 0.3333, 0.1713], ["C", 0.3333, 0.6667, 0.1713], ["C", 0.3333, 0.1667, 0.1713], ["C", 0.5, 0.5, 0.1713], ["C", 0.6667, 0.8333, 0.1713], ["C", 0.5, 1.0, 0.1713], ["C", 0.6667, 0.3333, 0.1713], ["C", 0.8333, 0.6667, 0.1713], ["C", 0.8333, 0.1667, 0.1713], ["Si", 1.0, 0.5, 0.211], ["Si", 0.1667, 0.8333, 0.211], ["Si", 0.0, 0.0, 0.211], ["Si", 0.1667, 0.3333, 0.211], ["Si", 0.3333, 0.6667, 0.211], ["Si", 0.3333, 0.1667, 0.211], ["Si", 0.5, 0.5, 0.211], ["Si", 0.6667, 0.8333, 0.211], ["Si", 0.5, 1.0, 0.211], ["Si", 0.6667, 0.3333, 0.211], ["Si", 0.8333, 0.6667, 0.211], ["Si", 0.8333, 0.1667, 0.211], ["C", 0.1667, 0.6667, 0.2242], ["C", 0.3333, 0.0, 0.2242], ["C", 0.1667, 0.1667, 0.2242], ["C", 0.3333, 0.5, 0.2242], ["C", 0.5, 0.8333, 0.2242], ["C", 0.5, 0.3333, 0.2242], ["C", 0.6667, 0.6667, 0.2242], ["C", 0.8333, 0.0, 0.2242], ["C", 0.6667, 0.1667, 0.2242], ["C", 0.8333, 0.5, 0.2242], ["C", 0.0, 0.8333, 0.2242], ["C", 0.0, 0.3333, 0.2242], ["H", 0.1667, 0.6667, 0.2466], ["H", 0.3333, 0.0, 0.2466], ["H", 0.1667, 0.1667, 0.2466], ["H", 0.3333, 0.5, 0.2466], ["H", 0.5, 0.8333, 0.2466], ["H", 0.5, 0.3333, 0.2466], ["H", 0.6667, 0.6667, 0.2466], ["H", 0.8333, 0.0, 0.2466], ["H", 0.6667, 0.1667, 0.2466], ["H", 0.8333, 0.5, 0.2466], ["H", 0.0, 0.8333, 0.2466], ["H", 0.0, 0.3333, 0.2466], ["O", 0.1484, 0.8824, 0.8688], ["O", 0.0187, 0.5244, 0.6059], ["Si", 0.4727, 0.5268, 0.7932], ["O", 0.6063, 0.0471, 0.6983], ["N", 0.3966, 0.6235, 0.7162], ["Ti", 0.5284, 0.9739, 0.6659], ["Si", 0.981, 0.9809, 0.796], ["O", 0.8716, 0.4527, 0.9203], ["O", 0.102, 0.1234, 0.6552], ["O", 0.23, 0.6223, 0.6742], ["Si", 0.0145, 0.8426, 0.9522], ["N", 0.8317, 0.3419, 0.7025], ["O", 0.5774, 0.1968, 0.8116], ["O", 0.3565, 0.9086, 0.9241], ["Si", 0.7761, 0.1867, 0.6889], ["Si", 0.2436, 0.2495, 0.9436], ["Si", 0.61, 0.0686, 0.8191], ["Si", 0.4965, 0.3646, 0.7456], ["O", 0.8288, 0.1489, 0.9663], ["O", 0.0073, 0.0088, 0.6073], ["N", 0.3479, 0.6894, 0.6118], ["O", 0.043, 0.8649, 0.9198], ["N", 0.5179, 0.5299, 0.7578], ["O", 0.1242, 0.1661, 0.9192], ["O", 0.0138, 0.6229, 0.8006], ["O", 0.0452, 0.9877, 0.8271], ["Si", 0.2571, 0.7821, 0.9452], ["O", 0.9086, 0.8744, 0.6821], ["Si", 0.7854, 0.4855, 0.896], ["O", 0.9141, 0.5974, 0.7334], ["O", 0.7943, 0.5733, 0.6871], ["O", 0.1222, 0.5509, 0.7294], ["Ti", 0.5399, 0.6555, 0.631], ["O", 0.6433, 0.3967, 0.7305], ["Si", 0.329, 0.8316, 0.6192], ["O", 0.6549, 0.8218, 0.6084], ["O", 0.6522, 0.4779, 0.9133], ["O", 0.4782, 0.984, 0.6097], ["O", 0.1959, 0.3729, 0.6975], ["O", 0.7553, 0.3588, 0.8734], ["O", 0.8548, 0.6441, 0.6093], ["Si", 0.5538, 0.6679, 0.7342], ["O", 0.3257, 0.7102, 0.9654], ["Ti", 0.2094, 0.9936, 0.8366], ["Si", 0.5473, 0.3736, 0.939], ["Si", 0.1476, 0.3243, 0.7817], ["O", 0.4464, 0.2556, 0.7726], ["O", 0.5137, 0.8012, 0.6681], ["O", 0.9395, 0.9346, 0.8781], ["O", 0.6366, 0.0038, 0.7903], ["Si", 0.9564, 0.5572, 0.9455], ["O", 0.0085, 0.8649, 0.7789], ["O", 0.5356, 0.4916, 0.9642], ["O", 0.8741, 0.1096, 0.6836], ["Si", 0.7553, 0.27, 0.6271], ["O", 0.1137, 0.6618, 0.9303], ["O", 0.6567, 0.3491, 0.9646], ["O", 0.9239, 0.2271, 0.881], ["Si", 0.386, 0.6334, 0.6805], ["O", 0.838, 0.9874, 0.9237], ["O", 0.5073, 0.2036, 0.9259], ["O", 0.1708, 0.7794, 0.7571], ["O", 0.0593, 0.148, 0.7857], ["Si", 0.7682, 0.7095, 0.6831], ["Ti", 0.9643, 0.0933, 0.8973], ["Si", 0.7389, 0.0097, 0.9457], ["Si", 0.9997, 0.8258, 0.8865], ["O", 0.6708, 0.7007, 0.7099], ["O", 0.6938, 0.1566, 0.6542], ["N", 0.5162, 0.7063, 0.8032], ["O", 0.6452, 0.2946, 0.6075], ["O", 0.2916, 0.1561, 0.6098], ["O", 0.5108, 0.5101, 0.6079], ["O", 0.8395, 0.4218, 0.6434], ["Si", 0.5007, 0.0586, 0.9349], ["O", 0.297, 0.1616, 0.9658], ["O", 0.9957, 0.9668, 0.9676], ["O", 0.3185, 0.8751, 0.6544], ["O", 0.8078, 0.9048, 0.7963], ["O", 0.6638, 0.8647, 0.9655], ["O", 0.6926, 0.6909, 0.6532], ["Si", 0.4792, 0.272, 0.8064], ["O", 0.4112, 0.5357, 0.659], ["O", 0.175, 0.8545, 0.9668], ["O", 0.8304, 0.1989, 0.6082], ["N", 0.1858, 0.347, 0.7471], ["Si", 0.0866, 0.6795, 0.7306], ["O", 0.4802, 0.9126, 0.8327], ["Si", 0.9892, 0.0492, 0.6816], ["O", 0.3697, 0.2798, 0.7219], ["Si", 0.2219, 0.4839, 0.7241], ["O", 0.1514, 0.2972, 0.6089], ["O", 0.3459, 0.182, 0.828], ["O", 0.8853, 0.6523, 0.8838], ["Si", 0.7936, 0.4679, 0.7126], ["O", 0.4897, 0.024, 0.9684], ["O", 0.3879, 0.3494, 0.9268], ["Si", 0.142, 0.15, 0.6221], ["Si", 0.8478, 0.2885, 0.8593], ["O", 0.6206, 0.8177, 0.7523], ["O", 0.9638, 0.4178, 0.8399], ["O", 0.0399, 0.6875, 0.6512], ["Si", 0.1737, 0.7352, 0.6717], ["O", 0.1493, 0.7811, 0.7022], ["O", 0.1754, 0.3213, 0.9649], ["O", 0.189, 0.8342, 0.6065], ["O", 0.9902, 0.4713, 0.9688], ["Si", 0.073, 0.5204, 0.8155], ["Si", 0.936, 0.5756, 0.6275], ["Si", 0.0993, 0.7837, 0.7868], ["O", 0.6362, 0.0408, 0.9255], ["Si", 0.6494, 0.8598, 0.785], ["O", 0.0583, 0.4019, 0.7915], ["Si", 0.4009, 0.7444, 0.822], ["Si", 0.2085, 0.2579, 0.7191], ["N", 0.2381, 0.6289, 0.8279], ["O", 0.5493, 0.4487, 0.811], ["O", 0.7417, 0.1428, 0.841], ["O", 0.227, 0.8936, 0.808], ["O", 0.3019, 0.4103, 0.7983], ["O", 0.0897, 0.097, 0.7098], ["N", 0.8977, 0.6689, 0.9624]]}, "definitions": "The barrier for holes is the channel's valence edge less the insulator's, and that for electrons is the insulator's conduction edge less the channel's. By our own rule, the glass's valence edge passes over one filled level for every 20 anions, which in oxides usually puts it 0.2 to 0.7 eV under the highest, and with nitrogen can put it further. Its conduction edge passes over up to as many empty levels that are spread over fewer than ten atoms.", "notes_on_the_results": {"known_limit": "Against 12 measured cases on GaN and SiC, ten of this method's conduction edges were within about 0.8 eV, as often high as low. MgO's was about 3 eV too low, and that of an oxide of Al and Ti 1.5 eV too high. So a change in the barrier for electrons between insulators was no better than predicting none. "}, "run_times": ["r²SCAN and HSE06 on the channel's crystal (8 atoms): 8 s on 16 vCPUs (Intel Xeon).", "melt, quench and vibrations of the glass with PET-MAD, 6 runs (116 atoms): 2,760 to 3,113 s each on 4 vCPUs (AMD EPYC).", "r²SCAN relaxation of the glass in the DFT code, 6 runs (116 atoms): 142 to 260 s each on 16 vCPUs (AMD EPYC).", "levels of the glass in the DFT code, once with HSE06 and twice with dielectric-dependent PBE0, 6 runs (116 atoms): 180 to 379 s each on 16 vCPUs (AMD EPYC, Intel Xeon).", "melt and quench of the insulator on the channel with PET-MAD, 10 runs (290 atoms): 681 to 2,404 s each on 16 vCPUs (AMD EPYC, Intel Xeon).", "r²SCAN relaxation of the stack in the DFT code, 10 runs (386 atoms): 150 to 489 s each on 16 vCPUs (AMD EPYC, Intel Xeon)."]}